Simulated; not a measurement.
{"formula": "Ca2PbCdCl8", "space_group": "P2/m", "property": "relaxed structure and formation energy", "method": {"name": "r²SCAN+rVV10", "program": "dft"}, "notes": ["A learned potential took the relaxation's first steps, and DFT finished it. No distortion of lower symmetry was looked for, except any that an order of spins or orbitals brings, so the crystal may be unstable against one.", "The values with spin–orbit coupling rest on a further run, with no atom moved. All the others leave it out. In our tests on four compounds of Pb, formation energies lay 0.12 eV per atom below measured enthalpies on average without the coupling, and 0.03 below with it.", "The hull is built from a list of measured and predicted phases of these elements, in the same method. Most of those were relaxed by a learned potential and then loosely by DFT, which in a few left the potential's cell as it was.", "Without spin–orbit coupling, which lowers free atoms of Tl, Pb, Bi and Po, the cohesive energy is too high.", "A label such as Cl1 counts that element's sites, in the structure's order.", "The formation energy is relative to fcc Ca, fcc Pb, hcp Cd and Cl₂ molecules.", "Our list of phases has no other structure of this formula, so none was compared.", "Without spin–orbit coupling, the gap in r²SCAN+rVV10 of a halide of Tl or Pb is typically about 10% too narrow.", "With spin–orbit coupling a gap in r²SCAN+rVV10 is usually too narrow, so it needn't be nearer the real one than the gap without."], "values": {"formation_energy_eV_per_atom": -2.092, "energy_above_hull_meV_per_atom": 36, "cohesive_energy_eV_per_atom": 3.7, "band_gap_eV": 4.31, "gap_is_direct": false, "least_direct_gap_eV": 4.56, "density_g_per_cm3": 3.43, "volume_Å3_per_atom": 27.58, "magnetic_order": "none", "formation_energy_with_spin_orbit_eV_per_atom": -2.064, "band_gap_with_spin_orbit_eV": 3.73, "least_direct_gap_with_spin_orbit_eV": 3.91, "dimensions_of_bonding": 3, "is_polar": false, "nearest_neighbours_Å": {"Cd–Cl": 2.62, "Ca–Cl": 2.73, "Pb–Cl": 2.85}, "neighbours": {"Ca": "6 Cl (4 at 2.73 and 2 at 2.74 Å) [CaCl₆ octahedron, angles 77 to 99°]", "Pb": "6 Cl (2 at 2.85 and 4 at 2.88 Å) [PbCl₆ octahedron, angles 77 to 103°]", "Cd": "6 Cl (4 at 2.62 and 2 at 2.68 Å) [CdCl₆ octahedron, angles 87 to 93°]", "Cl1": "2 Ca at 2.74 Å and 1 Pb at 2.85 Å", "Cl2": "1 Cd at 2.68 Å and 2 Ca at 2.73 Å", "Cl3": "1 Cd at 2.62 Å, 1 Ca at 2.73 Å and 1 Pb at 2.88 Å"}, "lowest_mixture_of_other_formulas": [{"formula": "CaCl2", "space_group": "Pbca", "share_of_atoms": 0.5, "formation_energy_eV_per_atom": -2.808, "structure_is_by_analogy": true}, {"formula": "CdCl2", "space_group": "R-3m", "share_of_atoms": 0.25, "formation_energy_eV_per_atom": -1.429, "structure_is_from": "the Materials Project"}, {"formula": "PbCl2", "space_group": "Pnma", "share_of_atoms": 0.25, "formation_energy_eV_per_atom": -1.464, "structure_is_from": "the Materials Project"}], "energy_above_that_mixture_meV_per_atom": 36}, "structure": {"cell": {"a": 6.174, "b": 8.303, "c": 6.455, "beta": 90.13}, "sites": [["Ca", "2i", 0, 0.2581, 0], ["Pb", "1g", 0.5, 0, 0.5], ["Cd", "1h", 0.5, 0.5, 0.5], ["Cl", "2m", 0.2338, 0, 0.8609], ["Cl", "2n", 0.2465, 0.5, 0.8363], ["Cl", "4o", 0.2574, 0.2706, 0.3446]], "relaxed_in": "r²SCAN+rVV10", "before_relaxation": {"source": "a calculated one from the Alexandria database", "space_group": "P2/m", "cell": {"a": 6.355, "b": 8.442, "c": 6.57, "beta": 90.13}, "sites": [["Ca", "2i", 0, 0.2584, 0], ["Pb", "1g", 0.5, 0, 0.5], ["Cd", "1h", 0.5, 0.5, 0.5], ["Cl", "2m", 0.213, 0, 0.842], ["Cl", "2n", 0.2273, 0.5, 0.8238], ["Cl", "4o", 0.2758, 0.2697, 0.3293]]}}, "notes_on_the_results": {"notes": ["Through its 6 Cl, Ca shares edges with 2 Ca, and corners with 4 Pb and 4 Cd. Through its 6 Cl, Pb shares edges with 2 Cd, and corners with 8 Ca. Through its 6 Cl, Cd shares edges with 2 Pb, and corners with 8 Ca.", "The CaCl₂ in the mixture lies 10 meV per atom below a measured form, which is in space group Pnnm (COD 1011280).", "No moments survive from a start with parallel spins.", "The band gap is indirect, from the zone-boundary point k = (0.5, 0.5, 0) to a point near k = (0.07, 0, 0.14). The least direct gap lies at the zone-boundary point k = (0.5, 0, 0). Here k is in the reciprocal axes of the conventional cell."], "on_the_method": {"known_error": "On compounds with a large volume per atom in our tests, it missed measured formation enthalpies by 0.06 eV per atom and volumes by 1.7% on average. Its competing phases and elements may have used any of our builds. Put on one zero, their energies agreed within 0.13 meV per atom in nine of ten, but about one magnetic run in fifty ended in another state."}}, "run_times": {"relaxation_and_ground_state": ["The learned potential PET-MAD, first guess at the structure, which DFT may not use (12 atoms): 15 s on 4 vCPUs (AMD EPYC).", "r²SCAN+rVV10 single point, 2 runs (12 atoms): 10 s (24 k-points) and 22 s (36 k-points, spin-polarised) on 4 vCPUs (Intel Xeon).", "r²SCAN+rVV10 single point (12 atoms, 108 k-points): 4 s on 16 vCPUs (AMD EPYC).", "r²SCAN+rVV10 relaxation (12 atoms, 36 k-points, 5 steps): 14 s on 16 vCPUs (Intel Xeon).", "r²SCAN+rVV10 single point with band energies, 2 runs (12 atoms, 36 k-points): 5 s (bands at 73 k-points) and 5 s (bands at 45 k-points) on 16 vCPUs (AMD EPYC).", "r²SCAN+rVV10 single point with band energies (12 atoms, 36 k-points, bands at 10 k-points): 11 s on 4 vCPUs (Intel Xeon).", "r²SCAN+rVV10+SOC single point with band energies, 2 runs (12 atoms, 24 k-points): 11 s (bands at 11 k-points) and 14 s (with a search for the band edges over many further k-points) on 16 vCPUs (Intel Xeon).", "Together these used 18 vCPU-minutes."]}}